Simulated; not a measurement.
{"formula": "Rb3Re2O8", "space_group": "R-3m", "property": "band gap", "method": {"name": "HSE06, without phonons or spin–orbit coupling", "program": "dft", "known_error": "In our tests HSE06 and r²SCAN disagreed on which magnets are half-metals, as on Co₂MnSi and Co₂FeSi, and we have no test of one spin's gap against measurement."}, "notes": ["HSE06 exaggerates a metal's splitting of the spins, and can make a half-metal of one that really has no such gap, or no moments.", "The calculation keeps the crystal's symmetry, so it could miss a gap that needs orbitals or charges to order, or atoms to pair.", "Spin–orbit coupling, which is left out, can open a gap in a partly filled 4d or 5d shell.", "An atomic sphere holds only a third to three quarters of a 4d or 5d ion's spin.", "The remaining notes are on the crystal's structure and ground state.", "Without a U, r²SCAN can turn an insulating oxide or halide with moments into a metal.", "r²SCAN can give a metal moments that are too large, or that the real one lacks, and can choose the wrong order."], "caution": "The crystal's structure or ground state is in some doubt; see the notes after the results.", "values": {"band_gap_eV": 0.0, "gap_of_one_spin_eV": 5.88, "sizes_of_the_largest_moments_within_atomic_spheres_μB": {"Re": 0.18}}, "structure": {"cell": {"a": 6.18, "c": 22.248}, "sites": [["Rb", "3a", 0, 0, 0], ["Rb", "6c", 0, 0, 0.1989], ["Re", "6c", 0, 0, 0.4052], ["O", "6c", 0, 0, 0.3265], ["O", "18h", 0.1542, 0.8458, 0.5677]], "relaxed_in": "r²SCAN", "starting_structure": "a calculated one from the Alexandria database"}, "ground_state": {"method": "r²SCAN", "program": "dft", "energy_above_hull_meV_per_atom": 12, "band_gap_eV": 0.0, "band_gap_with_spin_orbit_eV": 0.0, "magnetic_order": "ferromagnetic", "kind_of_order_is_decided_in_this_method": false}, "notes_on_the_results": {"notes": ["The bands touch, cross or nearly do, so any gap is under 0.05 eV.", "The band edges aren't followed once the gap has closed, so how far the bands overlap or have crossed is unknown.", "It is a half-metal in HSE06: the minority spin has a gap of 5.88 eV, with the Fermi level about 5.1 eV above the gap's lower edge.", "In r²SCAN it is a half-metal too.", "The remaining notes are on the crystal's structure and ground state.", "The magnetic order is undecided, since the lowest states are too close to rank with confidence.", "A distortion to a lower symmetry shifts atoms by up to 0.05 Å, which is averaged out in the structure that is given."]}, "run_times": {"this_property": ["HSE06 single point with band energies, 2 runs (13 atoms, 60 k-points, bands at 11 k-points, spin-polarised): 36 s to 1.9 min each on 16 vCPUs.", "PBEsol+U single point, 2 runs (13 atoms, 12 k-points, spin-polarised): 8 to 9 s each on 4 vCPUs (Intel Xeon).", "PBEsol+U search for the lowest filling of the orbitals (13 atoms, 12 k-points, spin-polarised, light settings): 2.2 min on 4 vCPUs (Intel Xeon).", "Together these used 50 vCPU-minutes."]}}